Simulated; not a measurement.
{"formula": "KZr(HPO4)(PO4)", "space_group": "P2/c", "property": "point defect", "of": {"defect": "Zr vacancy"}, "method": {"name": "r²SCAN supercell at one k-point, searched from several starting structures in PBEsol, corrected for its size, and set against HSE06's band edges", "program": "VASP 6.6.1, with our DFT code for the band edges and the permittivity, and pydefect 0.10.1 for the correction"}, "notes": ["Charges from +4 to −4 were calculated, in a supercell of 104 atoms whose images lie 10.7 Å apart. There, at one mean-value k-point, away from Γ, VASP relaxed 72 defect structures with PBEsol, and then, with r²SCAN, the best at each charge that the defect held. A relaxation stops, often at its first step in the second functional, once it is predicted to gain under 4 meV more in the first or 8 meV in the second, and that gain is counted. One that runs out of steps may have up to 50 meV left. The size correction (after Kumagai and Oba) uses a static permittivity of 7.7 to 8.5 by axis.", "Only the nearest neighbours are listed, so longer bonds may be left out.", "The remaining notes are on the crystal's structure and ground state.", "The gap in r²SCAN is typically 20 to 30% too narrow, by our tests."], "caution": "Some of these results are doubtful; see the notes after them.", "values": {"stable_charges": null, "transition_levels": null, "formation_energy_with_fermi_level_at_valence_band_top_eV": null, "formation_energy_with_fermi_level_in_mid_gap_eV": null}, "structure": {"cell": {"a": 9.278, "b": 5.382, "c": 16.589, "beta": 114.28}, "sites": [["K", "2e", 0, 0.0244, 0.25], ["K", "2f", 0.5, 0.9381, 0.25], ["Zr", "4g", 0.2527, 0.2256, 0.4982], ["H", "4g", 0.2528, 0.4634, 0.2425], ["P", "4g", 0.1627, 0.2733, 0.111], ["P", "4g", 0.3347, 0.2747, 0.8847], ["O", "4g", 0.0126, 0.2408, 0.4098], ["O", "4g", 0.1942, 0.4925, 0.5698], ["O", "4g", 0.2263, 0.0418, 0.0839], ["O", "4g", 0.254, 0.296, 0.7846], ["O", "4g", 0.2548, 0.2913, 0.2142], ["O", "4g", 0.2639, 0.0554, 0.9161], ["O", "4g", 0.3126, 0.4857, 0.4285], ["O", "4g", 0.4874, 0.2223, 0.5865]], "relaxed_in": "r²SCAN", "starting_structure": "a calculated one from the Materials Project"}, "ground_state": {"method": "r²SCAN", "program": "our DFT code", "energy_above_hull_meV_per_atom": 5, "magnetic_order": "none"}, "notes_on_the_results": {"notes": ["The band edges are HSE06's, by our DFT code, 6.2 eV apart. Aligned by the mean electrostatic potential, HSE06's valence-band top lies 0.81 eV below r²SCAN's, and its conduction-band bottom 0.36 eV above r²SCAN's, whose gap is 5.01 eV with the supercell's settings. Unless it is said below, a deep level stays put while those edges move, so its depth changes by that edge's shift.", "The defect's levels aren't settled, since at a charge of +4, +2, 0 and −1 a run didn't finish or didn't settle, and at a charge of −2 and −3 the whole cell rearranged. Started from the same rearrangement, the perfect supercell gains nothing that matters in PBEsol, so the rearrangement is the defect's own, and reaches too far for this cell.", "The study goes on without counting those runs of the defect, so none of the numbers below is settled. That leaves no calculated state at a charge of −2, though one there may be stable. It may lie far lower, so any formation energy below may be far too high, and any charge beyond those that were calculated is a guess. As the Fermi level rises through the gap, the defect's charge goes from +2 to 0, then −3, then −4. (+2/0) lies 1.69 eV above the valence-band top and 4.49 eV below the conduction-band bottom. It takes more than one electron at once (negative U), and there the charge +1 lies 0.12 eV higher. (0/−3) isn't settled: at a charge of −2, a state that holds its hole may be missing. Whatever that state's energy, the charges −1 and −3 cross 2.50 eV above the valence-band top and 3.67 eV below the conduction-band bottom. The charge of 0 may not be stable at all, since the state at a charge of −2 may lie lower. (−3/−4) lies 2.95 eV above the valence-band top and 3.23 eV below the conduction-band bottom.", "At a charge of −4, one O atom nearby moves 1.6 Å, and then has 1 P at 1.48 Å, while 8 other O atoms move 0.8 to 1.4 Å. At a charge of −3, with one unpaired electron and 88% of the atoms' spin on two O, one O atom nearby moves 1.5 Å, and then has 1 P at 1.53 Å, while 5 other O atoms move 1.0 to 1.3 Å. At a charge of 0, one O atom nearby moves 1.5 Å, and then has 1 O at 1.49 Å and 1 P at 1.63 Å, while 7 other O atoms move 0.8 to 1.5 Å, and 4 atoms have between them formed 2 O–O bonds of 1.49 Å. At a charge of +2, one O atom nearby moves 1.4 Å, and then has 1 O at 1.49 Å and 1 P at 1.63 Å, while 9 other O atoms move 0.8 to 1.4 Å, and 6 atoms have between them formed 3 O–O bonds of 1.49 Å.", "Formation energy, not settled: 4.54 eV with the Fermi level in mid-gap (2.98 eV at the valence-band top and −7.81 eV at the conduction-band bottom), under the conditions of growth that favour the defect most, with a chemical potential, counted from the element at 0 K, of −10.44 eV for Zr, in equilibrium with O₂ gas at 1000 K and 1 bar, solid KZr₂(PO₄)₃ from the Materials Project, solid KPO₃ from the Materials Project and solid ZrP₂O₇ (structure by analogy). Under the conditions that favour it least, it costs 2.37 eV more. Where the energy is below zero, the defect would form until it had moved the Fermi level. These energies put the crystal 5 meV per atom above its competing phases of other formulas, which is within the functional's error, so it is taken as level with them, which narrows the chemical potentials' range or fixes them.", "At a charge of −3 the defect can capture an electron from the conduction-band bottom, which frees 3.23 eV. Its luminescence isn't settled, since its levels aren't, so these numbers are only for information. The atoms then move, by 17.2 amu^½ Å in mass-weighted distance, and give 2.33 eV to phonons, so the emission peaks at 0.90 eV. Of that relaxation, 0.73 eV is the correction for the cell's size, mostly for the ions' polarisation beyond it. The motion and its forces are only those within the cell. By the forces that set off that motion, the phonons' mean energy is 105 meV, and so the Huang–Rhys factor is 22. That makes the band 1.16 eV wide at half its height in the cold, and 1.18 eV at 300 K. The two states' parabolas cross 0.09 eV up, which is the classical barrier to capture without light. Any error in HSE06's gap passes into these energies.", "At a charge of +4, +3, +2, +1, 0, −1, −2 and −3 at least one starting structure didn't settle, or rearranged the whole cell, and is left out. At a charge of −2 or above, the vacancy's holes can bond the anions around it in many ways. So further starting structures brought those anions together, or moved one towards the empty site. The most promising new structures, if any, were also relaxed in r²SCAN, and count where it finds them clearly lower. A still lower one isn't ruled out.", "These further numbers aren't settled. States at a charge of −2 and −3 aren't counted, since the whole cell rearranged. If they are counted, then by r²SCAN's own states, at +4, +3, +2, +1, 0, −1, −2, −3 and −4, (0/−2) lies 2.25 eV above the valence-band top, (−2/−3) lies 2.92 eV above the valence-band top and (−3/−4) lies 3.06 eV below the conduction-band bottom. The formation energy in mid-gap is then 4.51 eV, under the conditions of growth that favour the defect most."], "on_the_method": {"known_error": "This sort of defect wasn't checked systematically, but donors' levels deeper than 0.1 eV were 0.4 eV from measured ones on average, and anion vacancies' 0.6 eV; formation energies were 0.5 eV off for Schottky and Frenkel pairs, nearly all in halides, and a like calculation of neutral oxygen vacancies was 0.8 eV off."}}, "run_times": {"this_property": ["Our DFT code, r²SCAN single point (52 atoms, 12 k-points): 11 s on 16 vCPUs (AMD EPYC).", "Our DFT code, HSE06 single point with band energies (52 atoms, 8 k-points, bands at 3 k-points): 2.7 min on 32 vCPUs (AMD EPYC).", "Our DFT code, r²SCAN single point with band energies (52 atoms, 30 k-points, bands at 4 k-points): 17 s on 16 vCPUs (AMD EPYC).", "Our DFT code, r²SCAN DFPT Γ-point phonons, permittivity and Born charges with their ground state (52 atoms, 12 k-points, further k-points of its own for the field's response): 2.7 min on 16 vCPUs (AMD EPYC).", "pydefect, finite-size charge corrections, 51 runs: 2 to 4 s each on 4 vCPUs, summing to 2.1 min.", "Its runs, timed or not, include those on the perfect crystal, and any on an element, but not those behind its hull of competing phases."]}}